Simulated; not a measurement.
{"formula": "ZrSnS3", "space_group": "P2_1/m", "property": "effective masses", "method": {"name": "r²SCAN+rVV10 without spin–orbit coupling or phonons, as the bare bands' conductivity masses, averaged over each edge's carriers at 300 K", "program": "The DFT code and BoltzTraP2 26.3.1"}, "notes": ["The layers lie in the ab plane.", "A carrier's mass is the harmonic mean over directions.", "The distance to the next band is the least at one k-point, among the states within 0.1 eV of the edge.", "Coordinates of k are in the reciprocal axes of the conventional cell."], "caution": "Some of these results are doubtful; see the notes after them.", "structure": {"cell": {"a": 7.215, "b": 3.723, "c": 8.948, "beta": 92.67}, "sites": [["Zr", "2e", 0.0651, 0.25, 0.1909], ["Sn", "2e", 0.4548, 0.25, 0.8016], ["S", "2e", 0.0917, 0.25, 0.6732], ["S", "2e", 0.3743, 0.25, 0.3418], ["S", "2e", 0.7973, 0.25, 0.9804]], "relaxed_in": "r²SCAN+rVV10", "starting_structure": "a calculated one from the Alexandria database"}, "values": {"electron_mass_mₑ": 0.92, "electron_masses_by_direction_mₑ": {"along b": 0.45, "along c": 1.4, "normal to the bc plane": 3.2}, "electron_mass_within_layers_mₑ": 0.78, "electron_density_of_states_mass_mₑ": 1.3, "effective_density_of_conduction_states_at_300_K_per_cm3": 3.5e+19, "conduction_bottom_at": "Γ", "distance_to_the_next_conduction_band_eV": 0.32, "hole_mass_mₑ": 0.44, "hole_masses_by_direction_mₑ": {"at 10° from a": 0.2, "at 10° from the normal to the ab plane": 1.0, "along b": 1.2}, "hole_mass_within_layers_mₑ": 0.35, "hole_density_of_states_mass_mₑ": 0.74, "effective_density_of_valence_states_at_300_K_per_cm3": 1.6e+19, "valence_top_at": "zone-boundary point k = (0.5, 0, 0)", "distance_to_the_next_valence_band_eV": 0.63}, "ground_state": {"method": "r²SCAN+rVV10", "program": "dft", "energy_above_hull_meV_per_atom": 80, "magnetic_order": "none"}, "notes_on_the_results": {"notes": ["The gap of these bands, 0.28 eV, is well under HSE06's with spin–orbit coupling, 0.59, so a light band's mass is probably too light.", "The remaining notes are on the crystal's structure and ground state.", "The crystal lies 80 meV per atom above another structure of this formula, a measured one (COD 2001131) in space group Pnma.", "In r²SCAN+rVV10, a gap as narrow as this crystal's is often half the real one, or less."], "on_the_method": {"known_error": "These bands' gap is far from HSE06's, which our tests don't cover, and a light band's mass can then be off by a factor of two or more."}}, "run_times": {"this_property": ["r²SCAN+rVV10 single point with band energies, 6 runs (10 atoms, 108 k-points): from 8 s (bands at 70 k-points) to 15 s (bands at 320 k-points) on 16 vCPUs, summing to 59 s.", "BoltzTraP2, band interpolation and Boltzmann transport (10 atoms, 3 bands, 669 irreducible k-points): 23 s on 4 vCPUs (AMD EPYC).", "Together these used 17 vCPU-minutes."]}}